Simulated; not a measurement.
{"what": "Modifying a surface, as before an etch: added O, on bare Ir(100)", "coverage": "12 O atoms in the cell, which is 10.2 per nm², or 3/4 for each (1×1) cell of the unreconstructed face", "series": "The coverage changes, through 1, 4, 8, 12, 16, 24 and 32 in the cell.", "method": "Plane-wave PAW DFT in our DFT code, with a smooth cutoff centred on 570 eV, a Γ-centred 3×3 mesh, a dipole correction, and Gaussian smearing of 0.2 eV, extrapolated to zero. Slabs and gases were relaxed in r²SCAN+rVV10. RPBE and rev-vdW-DF2 are single points on the r²SCAN+rVV10 structures and lattice, and of those only rev-vdW-DF2 has dispersion. The cell keeps the untreated lattice, so a modified layer can be strained. Energies have no zero-point, thermal or spin–orbit terms, and none is a barrier. Each slab's energy had a search for lower electronic states, spin-polarised ones included. Each gas is the lowest of a few shapes, in each functional's own lowest spin, which needn't be the measured ground state.", "starting_surface": "Ir₈₀, over 117.6 Å². The slab was cut from the bulk crystal, with 5 atomic layers. The lowest 2 are held at the bulk's places. It lacks any reconstruction that needs a larger cell or another number of atoms, which the real clean face can have.", "search": "Basin hopping with short anneals, on the learned potentials PET-MAD-XS and PET-MAD-S (1.6), which have no spin, tried 21,286 structures, with the added atoms on the surface, in its bonds and beneath it. From the lowest, 200 more were tried on another learned potential. The lowest structures on like materials, at a lower coverage (repeated at other sites) and with other added elements were also tried here, first on a learned potential. The surface's own atoms could move, but none was added or lost. A structure didn't count if a molecule had come off, if two like added atoms had bonded, if one lay among the held atoms, or if it stood over 6 Å above the starting top. DFT calculated 20 of them and relaxed 13, with PET-MAD-S choosing the optimiser's steps. DFT ranked them without spin, apart from the few that had a search for lower states, and then tried 12 of the others again with spin. The lowest in this cell needn't be the real surface's form, nor one that it can reach.", "known_errors": "This kind's check against measurements passed for structures, and missed for energies and levels. In r²SCAN+rVV10, 25 bond lengths of adatoms on metals, Si and Ge were off by a mean 1.3% (0.03 Å), and the commonest site was right in all 30 layers, though for I on Ni(100) the lowest structure was a rebuilt one, and not the measured overlayer. It overbound H, O, Cl and I on metals by a mean 12% of the bond to the free atom (0.41 eV in 14 cases, against a mark of 8%), and by 28% in the four with a halogen. On those 14, rev-vdW-DF2 erred by 12% and RPBE by 5%. They take the lowest calculated coverage, which can be below the measured one. In r²SCAN+rVV10, eight changes of a work function, ionisation energy or electron affinity were off by a mean 38% (0.51 eV, against a mark of 25%), and 11 of 12 measured signs were right. The largest error was 87% (2.6 eV), for O on diamond, where the search found a rebuilt layer that the real surface needn't have. Against nine measured enthalpies of reactions among main-group gases, the bare electronic energies were off by a mean 2% (0.16 eV) in r²SCAN+rVV10, 8% in RPBE, 5% in rev-vdW-DF2 and 2% in HSE06. Against four of tungsten's fluorides, which also lack spin–orbit coupling, r²SCAN+rVV10 overbound by a mean 7% (0.9 eV). Removal energies haven't been checked against measurements, and aren't etch rates. They can jump by several eV between coverages, with how well the hole heals. Of about 1,600 whose remaining atoms another calculation also reached, a fifth were over 10% lower with the rest in its lowest known form. RPBE's removal energies can be far below the others'. In one test each on Si, TiN and HfO₂, relaxing the slabs in RPBE at its own volume raised them by 1, 5 and 19% (up to 0.65 eV), which closed under a fifth of that difference. A second search, twice as hard and from another seed, ended over 0.05 eV a cell above or below the first in 3 of 78 plain overlayers, and in 33 of 76 rebuilt layers. Those 33 differed by a median 3% of the mean reaction energy (0.04 eV), and four by over 10%. On the same structures and one k-point, VASP differed from our DFT code by a mean 0.7% in both 173 reaction energies (0.01 eV) and 100 removal energies (0.03 eV). Lower structures can still have been missed. A rebuilt layer's shift of levels depends on the structure that its search ended in, which all the methods share. In 76 such layers a second search moved it by a mean 22% (0.24 eV) in r²SCAN+rVV10, and by up to 2 eV, with a change of sign. It moved 78 plain overlayers' shifts by a mean 4%, and seven of those by 0.05 to 0.5 eV.", "lowest_structure_in_r²SCAN+rVV10": "Back bonds broken in the cell: 8. Added atoms that lie beneath a neighbour: 0. Atoms other than H, N, O, S and halogens that lie over 1.2 Å from the starting places that they best match: 4 Ir (up to 1.4 Å). New bonds among the surface's own atoms: 4 Ir–Ir.", "reaction_energies_eV (negative is downhill)": [{"reaction": "1/2 O₂(g) → O(surface)", "mean_from_the_starting_surface": {"r²SCAN+rVV10": -1.91, "RPBE": -1.36, "rev-vdW-DF2": -1.82}, "methods_on_its_sign": "they agree", "mean_from_8_to_12_in_the_cell": {"r²SCAN+rVV10": -1.31, "RPBE": -0.76, "rev-vdW-DF2": -1.23}}, {"reaction": "O(g) → O(surface)", "mean_from_the_starting_surface": {"r²SCAN+rVV10": -4.74, "RPBE": -4.26, "rev-vdW-DF2": -4.9}, "methods_on_its_sign": "they agree"}, {"reaction": "H₂O(g) → O(surface) + H₂(g)", "mean_from_the_starting_surface": {"r²SCAN+rVV10": 0.58, "RPBE": 1.0, "rev-vdW-DF2": 0.6}, "methods_on_its_sign": "they agree"}], "taking_off_an_atom": {"about": "The energy to take one atom of the surface into the gas, alone or with ligands from within 5 Å. PET-MAD-S ranked up to 12 unlike atoms that have enough within that reach, mostly with only their own and the nearest others, and DFT relaxed what the easiest of those left behind. That had no further search, so each value is an upper bound on its reaction's energy in this cell. A lone atom was taken from a modified site. Bonds and moves are net changes, since a like atom can drop into the hole. Only these products were tried.", "from_this_surface": [{"leaves_as": "Ir(g)", "its_unpaired_electrons_in_r²SCAN+rVV10": 3, "energy_eV": {"r²SCAN+rVV10": 8.81, "RPBE": 7.25, "rev-vdW-DF2": 8.66}, "methods_on_the_sign": "they agree", "bonds_cut": {"Ir–Ir": 6, "Ir–O": 2}, "atoms_tried": 4, "largest_move_of_the_rest_Å": 0.16}, {"leaves_as": "IrO₂(g)", "its_unpaired_electrons_in_r²SCAN+rVV10": 1, "energy_eV": {"r²SCAN+rVV10": 5.24, "RPBE": 2.9, "rev-vdW-DF2": 4.78}, "methods_on_the_sign": "they agree", "bonds_cut": {"Ir–Ir": 8, "Ir–O": 2}, "net_bonds_gained_by_the_rest": {"Ir–O": 2}, "its_ligands": "It had 2 of its 2 ligands already.", "atoms_tried": 4, "largest_move_of_the_rest_Å": 1.24}, {"leaves_as": "IrO₃(g)", "its_unpaired_electrons_in_r²SCAN+rVV10": 1, "energy_eV": {"r²SCAN+rVV10": 4.84, "RPBE": 2.2, "rev-vdW-DF2": 4.32}, "methods_on_the_sign": "they agree", "bonds_cut": {"Ir–Ir": 8, "Ir–O": 4}, "net_bonds_gained_by_the_rest": {"Ir–O": 1}, "its_ligands": "It had 2 of its 3 ligands, and took 1 from other atoms.", "atoms_tried": 4, "largest_move_of_the_rest_Å": 1.32}], "from_the_starting_surface": [{"leaves_as": "Ir(g)", "its_unpaired_electrons_in_r²SCAN+rVV10": 3, "energy_eV": {"r²SCAN+rVV10": 8.32, "RPBE": 7.08, "rev-vdW-DF2": 8.44}, "methods_on_the_sign": "they agree", "bonds_cut": {"Ir–Ir": 8}, "atoms_tried": 1, "largest_move_of_the_rest_Å": 0.06}]}, "the_modified_layer": {"about": "All in r²SCAN+rVV10, as means over each group. For the surface's own atoms, two numbers are the values before and after the modification. Bonds are judged by distance. A back bond joins two of the starting surface's atoms, other than H and terminal groups, and counts as broken once it's 25% longer or another atom has gone into it. ICOHP (more negative for a stronger covalent bond, and not a bond energy) and the bond order ICOBI come from our DFT code's own, still provisional projection, and compare only between bonds of the same elements. Bader's charges are left out where their basins are in doubt. Löwdin's depend on the projection, and show only trends.", "added_atoms": [{"atoms": "8 O, bonded to 2 Ir", "height_over_those_Å": 1.33, "Bader_charge_e": -0.71, "Löwdin_charge_e": -0.56, "O–Ir": {"length_Å": 1.928, "range_Å": [1.89, 1.96], "ICOHP_eV": -4.62, "ICOBI": 0.6}}, {"atoms": "4 O, bonded to 3 Ir", "height_over_those_Å": 0.86, "Bader_charge_e": -0.84, "Löwdin_charge_e": -0.67, "O–Ir": {"length_Å": 2.022, "range_Å": [2.0, 2.07], "ICOHP_eV": -3.37, "ICOBI": 0.42}}], "lowest_and_highest_added_atom_over_the_starting_top_Å": [1.17, 1.47], "mean_distance_to_the_nearest_like_added_atom_Å": {"O": 2.71}, "the_surface's_atoms": [{"atoms": "4 Ir, bonded to 1 O of the added atoms", "rise_Å": 0.05, "Bader_charge_e": [-0.06, 0.35], "change_of_Löwdin_charge_e": 0.35, "back_bonds_an_atom": {"before": 8.0, "kept": 8.0, "new": {"Ir": 1.0}}, "kept_back_bonds": {"to": "Ir", "length_Å": [2.673, 2.725], "ICOHP_eV": [-1.62, -1.33], "ICOBI": [0.297, 0.24]}}, {"atoms": "12 Ir, bonded to 2 O of the added atoms", "rise_Å": 0.19, "Bader_charge_e": [-0.06, 0.63], "change_of_Löwdin_charge_e": 0.55, "back_bonds_an_atom": {"before": 8.0, "kept": 7.3, "broken": 0.7, "new": {"Ir": 0.3}}, "kept_back_bonds": {"to": "Ir", "length_Å": [2.676, 2.755], "ICOHP_eV": [-1.62, -1.32], "ICOBI": [0.299, 0.25]}}], "broken_back_bonds_in_the_cell": 8}, "levels_eV": {"work_function_before_and_after": {"r²SCAN+rVV10": [5.73, 6.55], "RPBE": [5.4, 6.16], "rev-vdW-DF2": [5.8, 6.57]}, "its_change": {"r²SCAN+rVV10": 0.82, "RPBE": 0.76, "rev-vdW-DF2": 0.77}}, "other_structures": {"others_that_r²SCAN+rVV10_relaxed_to_within_0.01_to_0.2_eV_a_cell": 1, "some_with_other_sites_or_bonds (which needn't be the next lowest)": [{"r²SCAN+rVV10_energy_above_this_one_eV_a_cell": 0.13, "added_atoms": "11 O bonded to 2 Ir; 1 O bonded to 3 Ir. Broken bonds of the surface's own: 0."}]}, "structure": {"about": "Relaxed in r²SCAN+rVV10, in Cartesian Å, and without its 32 deepest atoms.", "cell": [[10.844, 0.0, 0.0], [0.0, 10.844, 0.0], [0.0, 0.0, 27.0]], "added": ["O 9.49 5.40 11.06", "O 6.78 5.40 11.06", "O 4.07 5.40 11.06", "O 1.36 5.40 11.06", "O 4.07 8.28 10.91", "O 6.78 8.28 10.91", "O 9.49 8.28 10.91", "O 1.36 8.28 10.91", "O 9.49 2.36 10.75", "O 1.36 2.36 10.75", "O 4.07 2.36 10.75", "O 6.78 2.36 10.75"], "others": ["Ir 8.13 1.09 10.02", "Ir 10.84 1.09 10.02", "Ir 2.71 1.09 10.02", "Ir 5.42 1.09 10.02", "Ir 4.07 6.75 9.68", "Ir 6.78 6.75 9.68", "Ir 9.49 6.75 9.68", "Ir 1.36 6.75 9.68", "Ir 1.36 9.67 9.63", "Ir 6.78 9.67 9.63", "Ir 9.49 9.67 9.63", "Ir 4.07 9.67 9.63", "Ir 6.78 4.10 9.63", "Ir 9.49 4.10 9.63", "Ir 1.36 4.10 9.63", "Ir 4.07 4.10 9.63", "Ir 5.42 2.70 7.83", "Ir 8.13 2.70 7.83", "Ir 10.84 2.70 7.83", "Ir 2.71 2.70 7.83", "Ir 5.42 8.13 7.78", "Ir 8.13 8.13 7.78", "Ir 10.84 8.13 7.78", "Ir 2.71 8.13 7.78", "Ir 5.42 5.44 7.73", "Ir 8.13 5.44 7.73", "Ir 10.84 5.44 7.73", "Ir 2.71 5.44 7.73", "Ir 5.42 10.83 7.69", "Ir 8.13 10.83 7.69", "Ir 10.84 10.83 7.69", "Ir 2.71 10.83 7.69", "Ir 4.07 4.04 5.85", "Ir 6.78 4.04 5.85", "Ir 9.49 4.04 5.85", "Ir 1.36 4.04 5.85", "Ir 4.07 6.79 5.85", "Ir 6.78 6.79 5.85", "Ir 9.49 6.79 5.85", "Ir 1.36 6.79 5.85", "Ir 4.07 9.50 5.81", "Ir 6.78 9.50 5.81", "Ir 9.49 9.50 5.81", "Ir 1.36 9.50 5.81", "Ir 4.07 1.37 5.81", "Ir 6.78 1.37 5.81", "Ir 9.49 1.37 5.81", "Ir 1.36 1.37 5.81"]}, "run_times": ["r²SCAN+rVV10 relaxation of the starting surface in our DFT code, with other functionals' single points (80 atoms): 6,289 s on 16 vCPUs (Intel Xeon).", "r²SCAN+rVV10 relaxations of a gas in our DFT code, with other functionals' single points, 7 runs (1 to 4 atoms): 29 to 1,806 s each on 8 vCPUs (AMD EPYC).", "r²SCAN+rVV10 relaxations with the treatment undone, in our DFT code (80 atoms): 222 s on 32 vCPUs (AMD EPYC).", "r²SCAN+rVV10 relaxations of the surfaces that products leave behind, in our DFT code, with other functionals' single points, 2 runs (79 to 88 atoms): 1,375 to 12,878 s each on 32 vCPUs (Intel Xeon).", "basin hopping on the learned potentials PET-MAD-XS and PET-MAD-S (1.6), 2 runs (92 atoms): 1,669 to 2,189 s each on 16 vCPUs (AMD EPYC).", "random changes to structures, with no calculation: 9 s on 4 vCPUs (AMD EPYC).", "relaxations with a learned potential, and not DFT, 4 runs (92 atoms): 1 to 23 s each on one shared H100.", "r²SCAN+rVV10 relaxations of a coverage's candidates in our DFT code, with other functionals' single points, 2 runs (92 atoms): 4,541 to 9,709 s each on 32 vCPUs (AMD EPYC, Intel Xeon)."]}